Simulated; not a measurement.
{"step": "Si2H6* → SiH3SiH2* + H*", "covered_by": "CH3*, 12 in the cell, or 7.9 a nm²", "face": "TaSi₂(10-12)", "about": "Part of a network of reactions for the thermal atomic layer deposition of TaSi2 on itself. The slab was cut from the crystal at rev-vdW-DF2's lattice (a = 4.800, c = 6.586 Å), and is 7.6 Å thick, with its lowest 52% of atoms held and Si outermost. In rev-vdW-DF2 it had the lowest surface energy of 24 endings of 6 low-index faces that aren't polar, each in its smallest cell, at chemical potentials midway between those of the film's equilibria with its two neighbouring solids. In rev-vdW-DF2's tests of this slab with Cl, CO and an adatom, a finer k-mesh than the energies' moved an energy of adsorption by up to 0.009 eV (0.6%), a wider cell (where the site was the same) by 0.01 eV (0.7%), and more held layers by 0.06 eV (3.8%), where the percentages are of those energies' mean size.", "method": "Plane-wave PAW DFT in our DFT code. rev-vdW-DF2 made the structures and vibrations, from starts that learned potentials proposed, and r²SCAN+rVV10, optB88-vdW and RPBE are single points on those structures. optB88-vdW is close kin to rev-vdW-DF2, so their agreement shows little. RPBE has no dispersion, so it binds large fragments too weakly, to the slab and to each other. A star marks what is adsorbed. Energies are electronic, with no zero-point energy unless they say so. PET-MAD ran with D3 dispersion. The slab is Ta27Si60, with its lowest 45 atoms held, in a cell of 1.53 nm² by 25 Å, with a dipole correction. Its k-mesh is 2×2 shifted for structures and 3×3 shifted for energies, which are extrapolated from a Gaussian smearing of 0.2 eV. Each energy had a search for lower electronic states. rev-vdW-DF2's also tested for a magnet, and the other methods have spin only where it found one. In a bond or a structure the slab's atoms are marked (s) and the layer's (l), and z is from the slab's highest atom under the layer alone. Atoms count as bonded within 1.22 times the sum of their covalent radii plus 0.1 Å, and hollows of different stacking aren't told apart. Wavenumbers are with the slab held still, so by the reduced mass the stretch of a bond to one of its atoms is too low, by up to about half where that atom is much the lighter. The layer is held still too, so the stretch of a heavy atom's bond to one of its light atoms can be several times too low. The layer's copies are spectators, and whatever the equation names is added to them. Every structure has that same count, which stay whole on the slab but are arranged anew, and its energy is taken against the layer alone, as its own search arranged it, which needn't be the lowest way. What is added can squeeze the spectators into the rest of a small cell, which can cost more than on a wide face at this coverage. Only a metal atom that is added, bare or in a complex, may bond to spectators, and not if one of its ligands is their like. Any other bond to one counts as another species, and so as another step. Whether such a layer would form, or last at a process's temperature, isn't tested here. Each reactant and product is at its lowest found, in a cell of its own with the whole layer. But Si2H6* was sought by landing the free molecule, so a lower form may lie behind a barrier. A path may pass through such a form, and the values still count from the given one.", "the_layer_alone_in_rev-vdW-DF2": {"copies_by_their_bonds": {"C to 1 Si": 7, "C to 1 Si and 1 Ta; H to 1 Ta": 3, "C to 1 Ta": 2}, "it_rebuilds_the_face": "It moves atoms of the slab by up to about 1.1 Å."}, "search": "The learned potential PET-MAD began 18 scans and 40 guesses with the bonds half made, tried tops in 64 further arrangements of the spectators, and refined the lowest. DFT tried 3 of its lowest paths, and a lower one may exist. Moves between sites, of the spectators too, are taken to be faster than the step.", "known_errors": ["Against 15 barriers of small molecules on Ru, Rh, Ir and NiAl, derived from measurements (three are those of functionals that match molecular beams, one of them RPBE), the mean absolute error was 0.41 eV (46% of the mean size) in rev-vdW-DF2, 0.50 (55%) in r²SCAN+rVV10, 0.35 (39%) in optB88-vdW and 0.16 (18%) in RPBE. On average rev-vdW-DF2 put the 7 from the gas 0.56 eV (77%) too low, the 5 splittings on the surface 0.29 eV (31%) too low and the 3 recombinations 0.28 eV (22%) too high. In rev-vdW-DF2, 29 differences between them of over 0.2 eV (0.87 on average) were 58% off, and 86% had the right sign. So rev-vdW-DF2 missed our pass mark (0.2 eV and 25%, with differences under 50% off and 85% right in sign). RPBE met it. Trends between faces are barely tested. No measured case had a halogen, a precursor or a large ligand, or was on Mo or a silicide.", "That check is of clean faces. Among spectators only two values were checked, water's binding among O on Ru and CO's barrier to burning among O on Rh (with 0.44 of a layer, against the measured 0.5), and the mean absolute error was 0.18 eV (20% of the mean size) in rev-vdW-DF2, 0.33 (37%) in r²SCAN+rVV10, 0.18 (21%) in optB88-vdW and 0.27 (30%) in RPBE. These are too few for a pass.", "A lower arrangement may exist. A fragment that is no step's reactant has seldom had such a start.", "Of 161 random states and tops on covered faces, a search twice as long from another seed found one lower by over 0.1 eV for 29 (18%), by 1.12 eV at most, and only a higher one for 25. It found one for 1 of the 2 that had none.", "In 14 random cases with no spin in the narrower cells, VASP's r²SCAN+rVV10 gave the saddles' heights over their two ends within 0.008 eV of this program's on average (1.0% of their mean size), and 0.04 eV at worst."], "outcome": "The top is a saddle that was converged on DFT's forces, with a negative curvature along its mode. DFT relaxations from its two sides gave the structures before and after it. Those could stop at 0.05 eV/Å, so either may be a shelf and no true minimum.", "top_above_the_reactants_eV": {"covered": {"rev-vdW-DF2": 0.12, "r²SCAN+rVV10": 0.12, "optB88-vdW": 0.49, "RPBE": 1.1, "range": "0.98 eV, 214% of their mean size (0.37 eV without RPBE)"}, "clean": {"rev-vdW-DF2": 0.17, "r²SCAN+rVV10": 0.21, "optB88-vdW": 0.18, "RPBE": 0.16}}, "top_above_the_free_molecule_eV": {"covered": {"rev-vdW-DF2": -0.16, "r²SCAN+rVV10": -0.18, "optB88-vdW": 0.09, "RPBE": 1.32, "range": "1.50 eV, 343% of their mean size (0.27 eV without RPBE)", "signs": "differ"}, "clean": {"rev-vdW-DF2": -1.24, "r²SCAN+rVV10": -1.38, "optB88-vdW": -0.98, "RPBE": -0.28}}, "top_above_the_products_eV": {"covered": {"rev-vdW-DF2": 1.43, "r²SCAN+rVV10": 1.58, "optB88-vdW": 1.47, "RPBE": 1.24, "range": "0.34 eV, 24% of their mean size (0.15 eV without RPBE)"}, "clean": {"rev-vdW-DF2": 0.63, "r²SCAN+rVV10": 0.76, "optB88-vdW": 0.48, "RPBE": 0.51}}, "reaction_energy_eV": {"covered": {"rev-vdW-DF2": -1.31, "r²SCAN+rVV10": -1.46, "optB88-vdW": -0.98, "RPBE": -0.14, "range": "1.32 eV, 136% of their mean size (0.48 eV without RPBE)", "signs": "agree"}}, "rise_of_the_top_from_the_clean_face_eV": {"rev-vdW-DF2": 1.07, "r²SCAN+rVV10": 1.21, "optB88-vdW": 1.08, "RPBE": 1.6, "range": "0.53 eV, 43% of their mean size (0.14 eV without RPBE)", "signs": "agree"}, "rates": {"about": "By transition-state theory, at kT/h over the highest in free energy of the top and the two sides, with no tunnelling, diffusion or count of equivalent paths. Where two fragments meet, a constant is per site, and is to be multiplied by both coverages. The adsorbate's atoms vibrate harmonically on a rigid slab, with imaginary modes and those under 50 cm⁻¹ raised to that, which understates the entropy of what is loosely bound. They leave out the layer's own vibrations and the entropy of its arrangements.", "°C": [200, 300, 400], "forward": {"rev-vdW-DF2_zero_point_change_to_the_top_eV": -0.06, "rev-vdW-DF2_prefactor_over_the_top_at_300_°C_per_s": "2.1e+10", "log10_rate_constant_per_s": {"rev-vdW-DF2": [9.6, 9.7, 9.8], "r²SCAN+rVV10": [9.7, 9.8, 9.8], "optB88-vdW": [5.7, 6.5, 7.0], "RPBE": [-0.8, 1.1, 2.5], "range": [10.5, 8.7, 7.3], "range_without_RPBE": [4.0, 3.3, 2.8]}}, "backward": {"rev-vdW-DF2_zero_point_change_to_the_top_eV": -0.06, "rev-vdW-DF2_prefactor_over_the_top_at_300_°C_per_s": "7.0e+12", "log10_rate_constant_per_s": {"rev-vdW-DF2": [-1.9, 0.8, 2.6], "r²SCAN+rVV10": [-3.4, -0.5, 1.5], "optB88-vdW": [-2.3, 0.4, 2.3], "RPBE": [0.1, 2.4, 4.0], "range": [3.5, 2.9, 2.5], "range_without_RPBE": [1.5, 1.3, 1.1]}}, "from_the_gas": {"about": "Of an ideal gas that is trapped at every collision, and then either leaves or takes this step, on 15 sites a nm². It assumes a free way to where the path begins, which may be a ready hole in the layer, so the real chance may be orders of magnitude lower.", "collisions_per_site_and_s_at_10_Pa": [10000.0, 9300.0, 8600.0], "log10_chance_per_collision_if_the_way_in_is_free": {"rev-vdW-DF2": [-2.9, -3.2, -3.3], "r²SCAN+rVV10": [-2.8, -3.0, -3.2], "optB88-vdW": [-5.6, -5.4, -5.2], "RPBE": [-18.7, -16.2, -14.4], "range": [15.9, 13.2, 11.2], "range_without_RPBE": [2.8, 2.4, 2.0]}}}, "in_rev-vdW-DF2": {"apart": {"Si2H6*": "it lies clear of the slab", "H*": "H to 1 Si and 1 Ta", "SiH3SiH2*": "Si to 1 Si and 2 Ta; H to 1 Ta"}, "along_the_path": {"before": {"eV_against_the_top_on_the_structures_mesh": -0.02, "parting_Si5–H7_Å": 1.77, "bonded": "Si to 1 Si and 2 Ta; H to 1 Ta (×2)"}, "top": {"eV_against_the_top_on_the_structures_mesh": 0.0, "parting_Si5–H7_Å": 2.08, "bonded": "Si to 1 Si and 2 Ta; H to 1 Ta (×2)"}, "after": {"eV_against_the_top_on_the_structures_mesh": -0.04, "parting_Si5–H7_Å": 2.81, "bonded": "Si to 2 Si and 2 Ta; H to 1 Si and 1 Ta; H to 1 Ta"}}, "at_the_top": {"bonds_to_the_slab_Å": {"Si5–Ta(s)": [2.66, 2.72], "Si5–Si(s)": [2.77], "H7–Ta(s)": [1.82], "H8–Ta(s)": [1.89]}, "own_bonds_Å": {"Si1–H2": 1.5, "Si1–H3": 1.5, "Si1–H4": 1.5, "Si1–Si5": 2.38, "Si5–H6": 1.52, "Si5–H8": 1.76}, "bader_charge_e": -0.75, "bader_charges_e": {"Si1": 1.88, "H2": -0.66, "H3": -0.65, "H4": -0.65, "Si5": 0.9, "H6": -0.64, "H7": -0.41, "H8": -0.52}, "work_function_eV": {"the_layer_alone": 3.86, "with_it": 3.99}, "wavenumbers_cm-1": "116i 96 116 152 202 246 293 433 492 496 511 555 719 841 853 911 938 998 1491 1714 1976 2104 2117 2128", "to_the_nearest_spectators_Å": ["H7–H(l) 2.08", "H2–H(l) 2.08", "H7–H(l) 2.28"], "structure_Å": "Si1 0.00 0.00 3.00; H2 -1.19 -0.90 3.17; H3 -0.29 1.25 3.78; H4 1.17 -0.69 3.65; Si5 0.96 0.74 0.95; H6 1.84 1.55 1.90; H7 0.53 2.69 0.36; H8 2.25 -0.44 0.87; Ta(s) 0.72 2.14 -1.36; Ta(s) 2.12 -0.64 -1.00; Si(s) 3.18 1.70 -0.40; H(l) 1.14 3.99 1.86; H(l) -1.06 -2.61 2.00; H(l) -0.58 4.62 0.83"}}, "notes": ["Si2H6* is bound differently on the clean face (Si to 1 Si and 2 Ta; H to 1 Ta; Si to 1 Si and 1 Ta; H to 1 Si), so the two faces' values are of unlike states.", "On the clean face, the saddle's mode hardly changes the reacting Si–H distance, so it's mainly another motion, such as a turn, a slide or an approach to the slab.", "In RPBE the reactant lies above the free molecule at this structure, so barriers and rates from that state mean little there."], "doubts": ["The barrier to getting through the layer from the gas has no estimate here, and may be what limits this step.", "Some of these results are doubtful; see the notes after them."], "notes_on_the_results": {"doubts": ["Si2H6*, with the layer, moves an atom of the slab by about 1.09 Å, so it doesn't simply lie on the face as that was cut.", "In rev-vdW-DF2 2 of 5 starts of Si2H6* didn't stay as they were. The lowest of those became SiH3SiH2* + H*, 0.05 eV below the given state, which may be short-lived.", "On PET-MAD 16 of 112 starts of Si2H6* broke up, so it may split where it reaches the slab, as most of those starts put it in a ready hole in the layer. Its state is only the lowest that stayed whole.", "On PET-MAD 13 of 40 starts of Si2H6* on the clean face broke up, so it may split as it lands. Its state is only the lowest that stayed whole.", "H*, with the layer, moves an atom of the slab by about 1.3 Å, so it doesn't simply lie on the face as that was cut.", "SiH3SiH2*, with the layer, moves an atom of the slab by about 1.68 Å, so it doesn't simply lie on the face as that was cut.", "In rev-vdW-DF2 1 of 5 starts of SiH3SiH2* didn't stay as they were. The lowest of those became SiHSiH* + 3 H*, 0.53 eV below the given state, which may be short-lived.", "In rev-vdW-DF2 the minimum just after the top is shallow, and lies about 1.39 eV above the products' own states. The way on from there wasn't followed, so the barrier may be too low."]}, "run_times": ["a search for a fragment's layers with the learned potential PET-MAD (167 atoms): 6,184 s on 16 vCPUs (AMD EPYC).", "anneals by molecular dynamics, and relaxations with a learned potential, and not DFT (135 atoms): 141 s on one shared H100.", "relaxations with a learned potential, and not DFT (135 atoms): 2 s on one shared H100.", "rev-vdW-DF2 relaxation of a slab in our DFT code, 5 runs (135 atoms): 178 to 352 s each on 16 vCPUs (AMD EPYC, Intel Xeon).", "rev-vdW-DF2 single point on a slab in our DFT code, with a search for lower electronic states, 3 runs (135 to 143 atoms): 43 to 480 s each on 16 vCPUs (AMD EPYC).", "a search for a fragment's poses with the learned potential PET-MAD (95 atoms): 487 s on 16 vCPUs (AMD EPYC).", "a search for a step's saddles with the learned potential PET-MAD, 2 runs (95 to 143 atoms): 728 to 1,536 s each on 16 vCPUs (AMD EPYC).", "a search for a fragment's poses among spectators with the learned potential PET-MAD (143 atoms): 1,889 s on 16 vCPUs (AMD EPYC).", "rev-vdW-DF2 search for a saddle and its ends in our DFT code, with the learned potential PET-MAD choosing the steps (143 atoms): 1,161 s on 16 vCPUs (AMD EPYC).", "r²SCAN+rVV10 single point on a slab in our DFT code, with a search for lower electronic states, 2 runs (135 to 143 atoms): 309 to 662 s each on 16 vCPUs (AMD EPYC, Intel Xeon).", "optB88-vdW single point on a slab in our DFT code, with a search for lower electronic states, 2 runs (135 to 143 atoms): 128 to 159 s each on 16 vCPUs (AMD EPYC, Intel Xeon).", "RPBE single point on a slab in our DFT code, with a search for lower electronic states, 2 runs (135 to 143 atoms): 123 to 186 s each on 16 vCPUs (AMD EPYC, Intel Xeon).", "rev-vdW-DF2 force constants of an adsorbate by finite differences in our DFT code, 2 runs (143 atoms): 651 to 1,297 s each on 16 vCPUs (Intel Xeon)."]}